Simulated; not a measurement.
{"formula": "NiAuSb4", "space_group": "P2_1/c", "property": "optical response and colour of a metal", "method": {"name": "r²SCAN", "program": "dft", "known_error": "In our tests on 21 metals, its reflectance near 633 nm missed the measured one by 4 percentage points in the median, but by 19 to 28 in copper, TiN and AuAl₂, and in an earlier test by 38 in VN."}, "notes": ["The spectrum is that of independent particles, without local fields or spin–orbit coupling. The free electrons' damping isn't calculated, but taken as 0.1 eV. The transitions between bands are smeared by 0.1 eV, and their lifetimes, which would smooth peaks and dips, are left out.", "A reflectance is a flat surface's at normal incidence, and the colour is that of its mirror reflection in daylight. They and ε are means over polarisations. The film is free-standing and has that mean ε, and the sunlight is AM1.5G. The sphere is far smaller than the wavelength, and a value for a range is a mean over photon energy.", "The lowest plasmon is taken as the first energy at which ε₁ rises through zero with an ε₂ under 2, or under 5 if that zero is sharp. The strongest peak of energy loss can lie far higher. Over 8 eV ε₁ often grazes zero, so the plasmon can be many eV wide, and another zero could have counted. Its energy hasn't been tested against measurement."], "structure": {"cell": {"a": 6.503, "b": 6.48, "c": 6.489, "beta": 90.29}, "sites": [["Ni", "2a", 0, 0, 0], ["Au", "2d", 0.5, 0, 0.5], ["Sb", "4e", 0.1104, 0.1368, 0.6373], ["Sb", "4e", 0.3563, 0.6168, 0.6165]], "relaxed_in": "r²SCAN", "starting_structure": "a calculated one from the Alexandria database"}, "values": {"unscreened_plasma_energy_of_free_electrons_eV": 4.14, "least_unscreened_plasma_energy_over_polarisations_eV": 4.06, "polarisation_of_plasmon_and_onset": "none, as they are those of the mean ε", "lowest_plasmon_eV": 16.1, "interband_onset_eV": null, "reflectance_percent": {"450 nm": 66, "550 nm": 66, "633 nm": 65, "650 nm": 65}, "permittivity_at_633_nm": {"ε1": -2.0, "ε2": 40}, "interband_ε2": {"0.5 eV": 38, "0.75 eV": 28, "1 eV": 40, "1.25 eV": 48, "1.5 eV": 43, "2 eV": 40, "3 eV": 18, "5 eV": 5.9}, "plasmonic_quality_−ε1/ε2_at_633_nm": 0.05, "colour_CIELAB": {"L*": 85, "a*": -1, "b*": 0, "C*": 1}, "sunlight_absorbed_by_an_opaque_piece_percent": 36, "daylight_through_a_10_nm_film_percent": 11, "width_of_hyperbolic_range_eV": 0.0, "absorption_of_a_small_sphere_in_water_um2_per_um3": {"400 to 700 nm": 9.2, "700 to 1350 nm": 2.9}, "mean_interband_ε2_from_800_to_2500_nm": 39}, "ground_state": {"method": "r²SCAN", "program": "dft", "energy_above_hull_meV_per_atom": 11, "magnetic_order": "none"}, "notes_on_the_results": {"notes": ["The free electrons' plasma energy is 4.14 eV (4.3 along a, 4.1 along b and 4.1 along c). The mean ε₁ first rises through zero at 0.68 eV, but with an ε₂ of 33 that is too damped to count as a plasmon. The lowest zero that is sharp, or has little loss, is the plasmon at 16.10 eV.", "Up to 8 eV, the mean ε₂ of the transitions between bands has a local peak of 48 at 1.2 eV. It is already over 1 at 0.3 eV, the lowest energy that is looked at, so no onset is given. A clear window, in which it stays under 1 just above the plasmon, is looked for only where the plasmon lies under 5 eV.", "At 633 nm, by axis, ε is −5.2 + 39i at 23° from a, −2.3 + 39i along b and 1.6 + 43i at 23° from c.", "The absorption of a small sphere of it in water has no strong, clear peak between 0.5 and 5 eV, but rises to 86 μm² per μm³ by 5 eV. The sphere's plasmon needs ε₁ near −3.5 and a small ε₂.", "From 1.73 eV to 1.99 eV, ε₁ is negative for one polarisation and positive for another. But to count as hyperbolic it has to be larger in size than ε₂ in both, and no such range is 0.05 eV wide. Within that stretch it comes nearest at 1.89 eV, where ε is −3.9 + 40i at 27° from a and 4.3 + 42i at 27° from c."]}, "run_times": {"this_property": ["r²SCAN single point with independent-particle optics (12 atoms, 240 k-points, 120-point k-mesh for the optics, 187 bands, k·p interpolation between the k-points): 59 s on 16 vCPUs (AMD EPYC)."]}}